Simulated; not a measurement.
{"formula": "MgV6O5F19", "space_group": "P1", "property": "relaxed structure and formation energy", "method": {"name": "r²SCAN+U+rVV10 (U = 1 eV on V)", "program": "dft", "known_error": "On oxides and halides with a U in our tests, it missed measured formation enthalpies by 0.03 eV per atom and volumes by 2% on average; but in 131 F-rich crystals, r²SCAN+rVV10, mostly without a U, made every volume smaller than the measured one, by 6% on average. Its competing phases and elements may have used any of our builds. Put on one zero, their energies agreed within 0.13 meV per atom in nine of ten, but about one magnetic run in fifty ended in another state."}, "notes": ["A learned potential took the relaxation's first steps, and DFT finished it. No distortion of lower symmetry was looked for, except any that an order of spins or orbitals brings, so the crystal may be unstable against one.", "The hull is built from a list of measured and predicted phases of these elements, in the same method. Most of those were relaxed by a learned potential and then loosely by DFT, which in a few left the potential's cell as it was.", "The energies of the metals with a U, and of O₂, F₂ and Cl₂, each have a shift that is fitted to measured formation enthalpies.", "In our tests on fluorides of Cr and Co, the method favoured the metal's higher valence by about 0.2 eV per metal atom, which bears on the energy above the hull.", "A label such as V1 counts that element's sites, in the structure's order.", "The formation energy is relative to hcp Mg, V's fitted energy, O₂'s fitted energy and F₂'s fitted energy.", "Its gap is called direct or indirect in the zone of the magnetic cell, which is twice as large as the crystal's primitive cell and folds its bands.", "In our tests on five chlorides and bromides, the gap in r²SCAN with a U was up to 1.5 eV too narrow. We have tested no fluoride, whose gap may be several eV too narrow.", "r²SCAN+U+rVV10 can choose the wrong magnetic order, or give one to a crystal that really has none.", "A U can give moments to a compound with one d electron that really has none, as it does the metal SrVO₃, and VO₂, whose ions really pair."], "caution": "Some of these results are doubtful; see the notes after them.", "values": {"formation_energy_eV_per_atom": -2.847, "energy_above_hull_meV_per_atom": 60, "band_gap_eV": 0.41, "gap_is_direct": true, "least_direct_gap_eV": 0.41, "density_g_per_cm3": 3.34, "volume_Å3_per_atom": 12.38, "magnetic_order": "antiferromagnetic", "kind_of_order_is_decided_in_this_method": true, "net_moment_μB_per_formula_unit": 0.0, "dimensions_of_bonding": 2, "is_polar": true, "nearest_neighbours_Å": {"V–O": 1.59, "V–F": 1.7, "Mg–F": 1.87}, "neighbours": {"Mg": "5 F at 1.87 to 2.00 Å", "V1 and V6": "2 O (1 at 1.59 to 1.62 and 1 at 2.14 to 2.22 Å) and 4 F at 1.72 to 1.98 Å [VO₂F₄ octahedron, uneven bonds, angles 78 to 109°]", "V2": "1 O at 1.60 Å and 5 F (4 at 1.73 to 1.90 and 1 at 2.21 Å) [VOF₅ octahedron, uneven bonds, angles 77 to 103°]", "V3": "2 O at 1.64 and 1.69 Å and 4 F (2 at 1.72 to 1.87 and 2 at 2.13 to 2.20 Å) [VO₂F₄ octahedron, uneven bonds, angles 73 to 105°]", "V4": "4 F at 1.70 to 2.02 Å and 2 O at 1.83 and 1.96 Å [VF₄O₂ octahedron, uneven bonds, angles 76 to 103°]", "V5": "5 F at 1.72 to 1.95 Å and 1 O at 2.06 Å [VF₅O octahedron, uneven bonds, angles 83 to 96°]", "O1": "2 V at 1.69 and 1.83 Å (149° apart)", "O2, O3 and O5": "2 V (1 at 1.59 to 1.62 and 1 at 2.06 to 2.22 Å) (146 to 156° apart)", "O4": "2 V at 1.64 and 1.96 Å (157° apart)", "F1, F11 and F19": "2 V at 1.86 to 1.98 Å (140 to 163° apart)", "F2 and F18": "2 V (1 at 1.82 to 1.89 and 1 at 2.20 to 2.21 Å) (138 to 146° apart)", "F3": "1 Mg at 1.99 Å and 2 V at 2.02 and 2.13 Å", "F4, F5, F8, F9, F12, F13, F16 and F17": "1 V at 1.70 to 1.77 Å", "F6, F7, F14 and F15": "1 V at 1.87 to 1.95 Å and 1 Mg at 1.87 to 2.00 Å", "F10": "2 V at 1.90 and 1.98 Å (136° apart)"}, "shortest_distances_of_other_pairs_Å": {"Mg–V": 3.13, "V–V": 3.4}, "lowest_mixture_of_other_formulas": [{"formula": "MgV2O2F8", "space_group": "C2/m", "share_of_atoms": 0.419, "formation_energy_eV_per_atom": -2.987, "structure_is_by_analogy": true}, {"formula": "VOF2", "space_group": "Cc", "share_of_atoms": 0.258, "formation_energy_eV_per_atom": -2.871, "structure_is_from": "our own calculations"}, {"formula": "VF4", "space_group": "P2_1/c", "share_of_atoms": 0.161, "formation_energy_eV_per_atom": -2.982}, {"formula": "VOF3", "space_group": "P2_1/c", "share_of_atoms": 0.161, "formation_energy_eV_per_atom": -2.685, "structure_is_from": "the Materials Project"}], "energy_above_that_mixture_meV_per_atom": 60}, "structure": {"cell": {"a": 5.129, "b": 5.267, "c": 14.445, "alpha": 79.51, "beta": 89.72, "gamma": 89.41}, "sites": [["Mg", "1a", -0.0042, -0.0017, 0.0034], ["V", "1a", 0.2896, 0.8223, 0.8006], ["V", "1a", 0.288, 0.5543, 0.4861], ["V", "1a", 0.3056, 0.1326, 0.1744], ["V", "1a", 0.7438, 0.6149, 0.1702], ["V", "1a", 0.7729, 0.028, 0.4809], ["V", "1a", 0.7748, 0.3155, 0.7919], ["O", "1a", 0.4492, 0.4177, 0.1798], ["O", "1a", 0.4553, 0.7909, 0.5085], ["O", "1a", 0.5337, 0.6365, 0.8288], ["O", "1a", 0.5437, 0.9182, 0.1904], ["O", "1a", 0.953, 0.0685, 0.7804], ["F", "1a", 0.0551, 0.5743, 0.7779], ["F", "1a", 0.0616, 0.2266, 0.4538], ["F", "1a", 0.0562, 0.8457, 0.1383], ["F", "1a", 0.149, 0.4288, 0.5941], ["F", "1a", 0.1409, 0.0656, 0.2802], ["F", "1a", 0.1586, 0.789, 0.9253], ["F", "1a", 0.2993, 0.1806, 0.043], ["F", "1a", 0.3519, 0.5674, 0.3668], ["F", "1a", 0.3454, 0.9319, 0.6826], ["F", "1a", 0.4457, 0.1265, 0.8269], ["F", "1a", 0.5641, 0.3077, 0.5102], ["F", "1a", 0.6391, 0.4481, 0.6811], ["F", "1a", 0.6493, 0.0805, 0.367], ["F", "1a", 0.7024, 0.7553, 0.0427], ["F", "1a", 0.8299, 0.2769, 0.9272], ["F", "1a", 0.8443, 0.9261, 0.5983], ["F", "1a", 0.8595, 0.5601, 0.2822], ["F", "1a", 0.9387, 0.3418, 0.1346], ["F", "1a", 0.9714, 0.734, 0.452]], "relaxed_in": "r²SCAN+U+rVV10 (U = 1 eV on V)", "before_relaxation": {"source": "a calculated one from the Materials Project", "space_group": "P1", "cell": {"a": 5.358, "b": 5.432, "c": 15.471, "alpha": 80.7, "beta": 89.69, "gamma": 89.01}, "sites": [["Mg", "1a", 0, 0, 0], ["V", "1a", 0.2858, 0.8061, 0.8082], ["V", "1a", 0.2867, 0.5409, 0.4858], ["V", "1a", 0.3072, 0.1665, 0.1616], ["V", "1a", 0.7451, 0.647, 0.1592], ["V", "1a", 0.7678, 0.0144, 0.4812], ["V", "1a", 0.7826, 0.2999, 0.8009], ["O", "1a", 0.4624, 0.44, 0.1641], ["O", "1a", 0.4665, 0.7686, 0.5043], ["O", "1a", 0.5086, 0.5974, 0.833], ["O", "1a", 0.5307, 0.942, 0.1728], ["O", "1a", 0.9882, 0.07, 0.7925], ["F", "1a", 0.031, 0.5799, 0.7921], ["F", "1a", 0.037, 0.2255, 0.4585], ["F", "1a", 0.0372, 0.8832, 0.1315], ["F", "1a", 0.1612, 0.4304, 0.5905], ["F", "1a", 0.1662, 0.1089, 0.2657], ["F", "1a", 0.1771, 0.7931, 0.9289], ["F", "1a", 0.2801, 0.1981, 0.0379], ["F", "1a", 0.3321, 0.5437, 0.3721], ["F", "1a", 0.3332, 0.8889, 0.6949], ["F", "1a", 0.4778, 0.086, 0.8287], ["F", "1a", 0.5409, 0.2828, 0.507], ["F", "1a", 0.6601, 0.419, 0.6938], ["F", "1a", 0.6613, 0.0567, 0.3714], ["F", "1a", 0.7162, 0.7637, 0.0369], ["F", "1a", 0.8227, 0.2646, 0.9302], ["F", "1a", 0.8271, 0.9272, 0.594], ["F", "1a", 0.829, 0.6032, 0.2695], ["F", "1a", 0.9552, 0.3816, 0.1322], ["F", "1a", 0.9834, 0.7321, 0.4571]]}}, "notes_on_the_results": {"notes": ["Through its 5 F, Mg shares edges with 2 V, and corners with 2 V. Through their 2 O and 4 F, V1 and V6 each share corners with 1 Mg and 4 V (V–F/O–V 136 to 163°). Through their 1 O and 5 F, V2 and V5 each share corners with 4 V (V–O/F–V 140 to 153°). Through their 2 O and 4 F, V3 and V4 each share an edge with 1 Mg, and corners with 4 V (V–O/F–V 138 to 157°).", "The strongest bonds, judged by their lengths, form layers, and the shortest contact between those is F–F at 2.73 Å.", "Another structure of this formula, one from the Materials Project in space group P1 too but with its atoms arranged differently, lies 21 meV per atom below the crystal. That structure has a formation energy of −2.868 eV per atom and 12.0 Å³ per atom, and is listed with 31 atoms in its primitive cell. On its own mesh of k-points, that structure's gap is 1.4 eV in r²SCAN+U+rVV10 (a full calculation may find another magnetic order, and a gap that differs by about 1 eV).", "Occupations of the d shells' natural orbitals, out of 1 for each spin, with U = 1 eV on V: V1, majority 0.38, 0.32, 0.31, 0.28, 0.26 and minority 0.38, 0.32, 0.30, 0.28, 0.18; V2, majority 0.37, 0.33, 0.32, 0.29, 0.22 and minority 0.36, 0.32, 0.29, 0.28, 0.22; V3, majority 0.37, 0.32, 0.29 × 2, 0.26 and minority 0.36, 0.34, 0.30, 0.28, 0.26; V4, majority 0.95, 0.31, 0.27, 0.23, 0.20 and minority 0.28, 0.26, 0.19, 0.17, 0.12. Other sites are left out.", "The electrons with a U may settle in several states, and this is the lowest that a search found in this cell."]}, "run_times": {"relaxation_and_ground_state": ["The learned potential PET-OMat, first guess at the structure, which DFT may not use (31 atoms): 15 s on 4 vCPUs (AMD EPYC).", "r²SCAN+U+rVV10 single point, 49 runs: from 28 s (31 atoms, 48 k-points, spin-polarised, light settings) to 3.5 min (62 atoms, 24 k-points, spin-polarised, light settings) on 16 vCPUs, summing to 73 min.", "r²SCAN+U+rVV10 search for the lowest filling of the orbitals, 2 runs (spin-polarised, light settings): 1.9 min (31 atoms, 9 k-points) and 2.1 min (62 atoms, 4 k-points) on 16 vCPUs (Intel Xeon).", "r²SCAN+U+rVV10 relaxation, 11 runs: from 79 s (62 atoms, 24 k-points, spin-polarised, 2 steps) to 16 min (62 atoms, 64 k-points, spin-polarised, 8 steps) on 16 vCPUs (Intel Xeon), summing to 47 min.", "r²SCAN+U+rVV10 single point with band energies, 2 runs (62 atoms, 64 k-points, spin-polarised): 4.6 min (bands at 24 k-points) and 8.8 min (bands at 133 k-points) on 16 vCPUs (Intel Xeon).", "Together these used 37 vCPU-hours."]}}